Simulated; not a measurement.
{"formula": "Bi2Fe4O9", "space_group": "Pbam", "property": "core-level shift in X-ray photoemission", "of": {"line": "O 1s", "reference": "IrO₂, in space group 136"}, "method": {"name": "r²SCAN without a U or spin–orbit coupling, with a core electron taken out of one atom in a supercell of 60 atoms, and the valence electrons relaxed (ΔSCF). Our own script subtracts the reference crystal's result", "program": "VASP 6.6.1, with our DFT code and pydefect 0.10.1 for a charged supercell's images", "known_error": "Our only tests on magnets were ten lines of Fe, Co, Ni, NiO, Co₃Sn₂S₂, CuBi₂O₄ and VN (to which r²SCAN gives moments), of which divalent Cu's lay 1.5 eV below the measured one, and the others from 0.7 below to 0.4 above, while in ionic oxides without moments most lines were about 1 eV too high."}, "notes": ["The spins were started in the crystal's antiferromagnetic order, but without its U. The reference, IrO₂, is calculated with no moments allowed, so any shift includes what the moments themselves do.", "The hole leaves the supercell charged. The screening part includes a correction of +0.34 eV for its periodic images, with the electrons' permittivity of 6.0 to 6.6 that our DFT code gives in PBEsol+U.", "Counted from the valence band's top, as the known error's measurements of such crystals are too, a shift tells as much of that top as of the atom's charge. Counted from the Fermi level, as most spectra are, the line would lie higher by up to that top's real distance from the conduction band. The top is r²SCAN's, whose error differs between kinds of state, so a small shift between two crystals with unlike tops may be the functional's.", "The sites of O are numbered as the structure lists them, and a value without a site is the mean over its atoms.", "A positive shift is a higher binding energy than the reference's. The initial-state part is from the level's depth in the ground state, and the screening part is positive where the hole is screened less well than in the reference. Satellites, vibrations and surfaces are left out.", "The level's depth is from the crystal's own cell, and the screening part from two runs of the supercell with the same settings, with the hole and without. There the hole's atom is a species of its own, and the others may have softer PAW files.", "The reference was calculated at its measured structure.", "The remaining notes are on the crystal's structure and ground state.", "A non-collinear magnetic order, of which none was calculated, may be lower.", "In our tests on oxides, the gap in r²SCAN with a U missed measured ones by 0.5 eV on average, and was about as often too wide as too narrow.", "r²SCAN+U can choose the wrong magnetic order, or give one to a crystal that really has none."], "caution": "The crystal's structure or ground state is in some doubt; see the notes after the results.", "structure": {"cell": {"a": 8.036, "b": 8.462, "c": 6.036}, "sites": [["Bi", "4g", 0.1796, 0.3245, 0], ["Fe", "4e", 0, 0, 0.2592], ["Fe", "4h", 0.1474, 0.6638, 0.5], ["O", "2d", 0, 0.5, 0.5], ["O", "4g", 0.1503, 0.0692, 0], ["O", "4h", 0.134, 0.0931, 0.5], ["O", "8i", 0.1304, 0.7938, 0.2415]], "relaxed_in": "r²SCAN+U (U = 2.5 eV on Fe)", "starting_structure": "a measured one from the Crystallography Open Database"}, "values": {"binding_energy_from_the_valence_band_top_eV": 528.62, "binding_energy_shift_eV": -1.38, "initial_state_part_eV": -2.22, "screening_part_eV": 0.84, "binding_energy_from_the_valence_band_top_by_site_eV": {"O1": 528.32, "O2": 528.47, "O3": 528.57, "O4": 528.79}, "binding_energy_shift_by_site_eV": {"O1": -1.68, "O2": -1.53, "O3": -1.43, "O4": -1.21}, "initial_state_part_by_site_eV": {"O1": -2.34, "O2": -2.36, "O3": -2.2, "O4": -2.13}, "screening_part_by_site_eV": {"O1": 0.66, "O2": 0.82, "O3": 0.77, "O4": 0.92}, "counted_from": "the valence band's top", "reference_counted_from": "the Fermi level"}, "ground_state": {"method": "r²SCAN+U", "program": "our DFT code", "energy_above_hull_meV_per_atom": 0, "magnetic_order": "antiferromagnetic"}, "notes_on_the_results": {"notes": ["The remaining notes are on the crystal's structure and ground state.", "In its magnetic order, a distortion shifts atoms by up to 0.01 Å, which is averaged out in the structure that is given."]}, "run_times": {"this_property": ["Our DFT code, PBEsol+U DFPT permittivity and Born charges with their ground state (60 atoms, 24 k-points, 96-point k-mesh for the field's response in a reduced basis, spin-polarised): 29 min on 32 vCPUs (AMD EPYC).", "pydefect, image-charge correction: 2 s on 4 vCPUs (AMD EPYC).", "Its runs, timed or not, include those on its reference."]}}